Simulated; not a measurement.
{"material": "monolayer ZrSe₃ on Bi(01-12)", "family": "contacts to monolayer semiconductors", "design": {"channel": "ZrSe3", "contact": "Bi", "face": "(01-12)"}, "system": "monolayer ZrSe₃ on Bi(01-12)", "channel": "ZrSe₃", "contact": "Bi", "contact_structure": "arsenic type", "contact_face": "(01-12)", "method": "One unstrained sheet on a slab of the contact, relaxed in r²SCAN+rVV10 by our DFT code, with 0.1 eV of Gaussian smearing, from a structure that the learned potential PET-MAD had chosen and relaxed. The Fermi level and the electrostatic potential are from r²SCAN+rVV10 single points in our DFT code. The work of separation is from r²SCAN+rVV10 single points on the whole and its two parts, in our DFT code. The free sheet's HSE06 band edges, from our DFT code, with corrections for spin–orbit coupling and the k-mesh from r²SCAN+rVV10 in VASP 6.6.1 (our patched build), are placed by the electrostatic potential at the sheet's innermost atoms. The values are the cells' weighted mean. The sheet can shift the work function even of this contact's underside, so that is taken from a single point on each bare slab, with the contact's atoms left in place, in r²SCAN+rVV10 in our DFT code. The change in the vacuum level is counted from that bare underside too, so it includes any change that the sheet makes by moving the contact's top atoms.", "check_against_measurements": {"summary": "Against published spectra of 18 monolayers on clean conductors (such as those of Bruix et al.), hole barriers were 0.20 eV off (root mean square, and 0.64 at worst), and the change from one channel to another 0.13 eV off, while three monolayer transistors' electron barriers (Xing et al. and Liu et al.) were 0.16 to 0.63 eV under the calculated ones. The change from one contact to another is much less sure: in those spectra it was 0.23 eV off, no better than predicting no change (0.20), and in devices, mostly of thicker flakes that were calculated as one sheet, it was 0.34 eV off against 0.42, a gain that rests on one laboratory's series, with only 5 of 14 large calculated changes measured at half their size or more. One more measured contact gave no result, as its relaxation didn't settle. A later comparison, with one spectrum each of MoSSe, WSSe, PtTe₂, phosphorene, arsenene and PbI₂ (such as that of Sakano et al.), was worse: their hole barriers were 0.38 eV off (0.73 for phosphorene), and a change of channel 0.41 eV, against 0.73 for predicting none. Beyond those, only the dichalcogenides of Mo and W, PtSe₂, InSe and GaSe were compared. The other properties, the metallic compounds and most of the other contacts weren't.", "properties": {"electron barrier": {"bar": "missed, with an error of 0.23 eV in a change of contact in spectra, against 0.20 for predicting no change, though it met the bar in devices and, over all the spectra, for a change of channel", "least_change_taken_as_resolved": "0.45 eV"}, "hole barrier": {"bar": "missed, with an error of 0.23 eV in a change of contact in spectra, against 0.20 for predicting no change, though it met the bar in devices and, over all the spectra, for a change of channel", "least_change_taken_as_resolved": "0.45 eV"}}, "failed": {"a barrier's change between two contacts, against spectra": "an error in a change of 0.23 eV, against a bar of 0.40 and 0.20 for predicting no change, though it beat that against devices"}}, "limits": "This is an ideal, clean and static contact to an undoped sheet, unlike a metal that is evaporated straight onto one. The free sheet's edges are moved rigidly, which leaves out the contact's screening of the gap and the mixing of their states. Barriers read from transistors can be far lower. Only pure Fe, Co and Ni have spin, and no charge density wave is looked for, though a contact's free top layer can relax into one. A thin slab's work function and the change in its vacuum level swing with its thickness, and the sheet can settle differently on each slab. Here the two slabs' changes are 0.30 eV apart (7.6% of the work function).", "caution": "Some of these results are doubtful; see the notes after them.", "definitions": "The electron barrier is the sheet's conduction edge less the Fermi level, and the hole barrier the Fermi level less its valence edge. The spacing is between the two facing planes of atoms. The work of separation parts the two without letting either relax.", "free_sheet": {"structure": "ZrSe₃ type", "lattice_A": [3.761, 5.448], "ionisation_energy_eV": 5.752, "electron_affinity_eV": 4.528}, "values": {"electron_barrier_eV": 0.751, "hole_barrier_eV": 0.473, "work_function_of_slab_underside_eV": 4.004, "vacuum_level_change_on_adding_sheet_eV": 1.317, "rigid_work_of_separation_J_per_m2": 0.554, "spacing_between_outer_planes_A": 3.124}, "cells": [{"contact_thickness": "6 planes", "contact_strains": [-0.0153, -0.0383], "area_A2": 122.95, "weight": 0.5, "values": {"electron_barrier_eV": 0.77, "hole_barrier_eV": 0.454, "work_function_of_slab_underside_eV": 4.186, "vacuum_level_change_on_adding_sheet_eV": 1.165, "rigid_work_of_separation_J_per_m2": 0.646, "spacing_between_outer_planes_A": 3.107}, "largest_force_eV_per_A": 0.026, "structure_from_learned_potential": {"cell_A": [[7.522, 5.448, 0.0], [-7.522, 10.897, 0.0], [0.0, 0.0, 30.453]], "symbols": ["Zr", "Zr", "Se", "Se", "Se", "Se", "Se", "Se", "Zr", "Zr", "Se", "Se", "Se", "Se", "Se", "Se", "Zr", "Zr", "Se", "Se", "Se", "Se", "Se", "Se", "Zr", "Zr", "Se", "Se", "Se", "Se", "Se", "Se", "Zr", "Zr", "Se", "Se", "Se", "Se", "Se", "Se", "Zr", "Zr", "Se", "Se", "Se", "Se", "Se", "Se", "Bi", "Bi", "Bi", "Bi", "Bi", "Bi", "Bi", "Bi", "Bi", "Bi", "Bi", "Bi", "Bi", "Bi", "Bi", "Bi", "Bi", "Bi", "Bi", "Bi", "Bi", "Bi", "Bi", "Bi", "Bi", "Bi", "Bi", "Bi", "Bi", "Bi", "Bi", "Bi", "Bi", "Bi", "Bi", "Bi"], "positions_A": [[-3.104, 20.784, 21.813], [-1.242, 23.506, 18.85], [-3.104, 22.33, 17.186], [-1.223, 21.952, 23.443], [-3.115, 24.697, 17.201], [-1.227, 25.054, 23.437], [-3.106, 23.511, 20.82], [-1.225, 26.234, 19.827], [-3.107, 26.239, 21.821], [-1.213, 28.958, 18.86], [-3.082, 27.75, 17.239], [-1.224, 27.403, 23.453], [-3.121, 30.124, 17.166], [-1.228, 30.505, 23.43], [-3.106, 28.964, 20.816], [-1.226, 31.685, 19.808], [0.654, 15.339, 21.816], [2.536, 18.059, 18.85], [0.662, 16.875, 17.168], [2.531, 16.511, 23.451], [0.643, 19.248, 17.201], [2.537, 19.606, 23.427], [0.655, 18.057, 20.808], [2.539, 20.786, 19.806], [0.656, 20.783, 21.81], [2.526, 23.51, 18.854], [0.67, 22.336, 17.165], [2.533, 21.955, 23.442], [0.633, 24.711, 17.236], [2.541, 25.05, 23.434], [0.653, 23.502, 20.815], [2.538, 26.231, 19.818], [0.657, 26.23, 21.821], [2.536, 28.955, 18.853], [0.663, 27.777, 17.19], [2.539, 27.4, 23.448], [0.651, 30.144, 17.221], [2.534, 30.506, 23.435], [0.66, 28.954, 20.823], [2.534, 31.686, 19.819], [4.416, 20.788, 21.812], [6.292, 23.508, 18.843], [4.418, 22.334, 17.177], [6.294, 21.958, 23.446], [4.406, 24.704, 17.196], [6.3, 25.05, 23.428], [4.419, 23.511, 20.81], [6.3, 26.233, 19.807], [3.962, 2.811, 13.91], [0.219, 0.046, 13.92], [1.453, 6.388, 13.955], [-2.324, 3.689, 14.023], [-1.044, 10.033, 13.999], [-4.804, 7.317, 13.917], [1.007, 3.456, 13.518], [4.798, 6.2, 13.516], [-1.472, 7.111, 13.49], [2.276, 9.834, 13.506], [-3.962, 10.75, 13.517], [-0.218, 13.445, 13.5], [-4.183, 10.591, 10.351], [-0.422, 13.315, 10.351], [0.832, 3.326, 10.351], [4.593, 6.05, 10.351], [-1.676, 6.959, 10.351], [2.085, 9.683, 10.351], [0.464, 0.336, 10.694], [4.225, 3.06, 10.694], [-2.043, 3.968, 10.694], [1.718, 6.692, 10.694], [-4.551, 7.6, 10.694], [-0.79, 10.325, 10.694], [-4.605, 7.561, 7.524], [-0.844, 10.285, 7.524], [0.409, 0.296, 7.524], [4.17, 3.021, 7.524], [-2.098, 3.929, 7.524], [1.663, 6.653, 7.524], [0.042, 13.651, 7.0], [-3.719, 10.927, 7.0], [5.057, 6.387, 7.0], [1.296, 3.662, 7.0], [2.549, 10.019, 7.0], [-1.212, 7.295, 7.0]]}, "structure_after_dft": {"cell_A": [[7.522, 5.448, 0.0], [-7.522, 10.897, 0.0], [0.0, 0.0, 30.453]], "symbols": ["Zr", "Zr", "Se", "Se", "Se", "Se", "Se", "Se", "Zr", "Zr", "Se", "Se", "Se", "Se", "Se", "Se", "Zr", "Zr", "Se", "Se", "Se", "Se", "Se", "Se", "Zr", "Zr", "Se", "Se", "Se", "Se", "Se", "Se", "Zr", "Zr", "Se", "Se", "Se", "Se", "Se", "Se", "Zr", "Zr", "Se", "Se", "Se", "Se", "Se", "Se", "Bi", "Bi", "Bi", "Bi", "Bi", "Bi", "Bi", "Bi", "Bi", "Bi", "Bi", "Bi", "Bi", "Bi", "Bi", "Bi", "Bi", "Bi", "Bi", "Bi", "Bi", "Bi", "Bi", "Bi", "Bi", "Bi", "Bi", "Bi", "Bi", "Bi", "Bi", "Bi", "Bi", "Bi", "Bi", "Bi"], "positions_A": [[-3.104, 20.837, 21.621], [-1.239, 23.575, 18.63], [-3.098, 22.273, 17.074], [-1.221, 22.011, 23.247], [-3.122, 24.875, 17.075], [-1.232, 25.111, 23.251], [-3.108, 23.565, 20.638], [-1.232, 26.286, 19.653], [-3.114, 26.289, 21.622], [-1.212, 28.991, 18.637], [-3.118, 27.688, 17.103], [-1.23, 27.463, 23.25], [-3.106, 30.329, 17.074], [-1.231, 30.559, 23.244], [-3.113, 29.014, 20.627], [-1.235, 31.732, 19.637], [0.647, 15.39, 21.616], [2.537, 18.114, 18.624], [0.648, 16.781, 17.073], [2.525, 16.567, 23.248], [0.655, 19.428, 17.061], [2.536, 19.66, 23.242], [0.651, 18.112, 20.617], [2.538, 20.842, 19.637], [0.656, 20.836, 21.614], [2.517, 23.579, 18.637], [0.657, 22.254, 17.09], [2.533, 22.012, 23.245], [0.646, 24.877, 17.089], [2.536, 25.107, 23.248], [0.651, 23.562, 20.633], [2.537, 26.288, 19.652], [0.653, 26.286, 21.624], [2.542, 29.005, 18.634], [0.663, 27.698, 17.081], [2.537, 27.459, 23.253], [0.643, 30.302, 17.09], [2.526, 30.56, 23.247], [0.654, 29.007, 20.636], [2.525, 31.734, 19.646], [4.413, 20.839, 21.616], [6.286, 23.567, 18.62], [4.41, 22.282, 17.045], [6.29, 22.015, 23.245], [4.421, 24.903, 17.105], [6.3, 25.108, 23.245], [4.417, 23.563, 20.626], [6.3, 26.29, 19.644], [4.06, 2.89, 13.978], [0.287, 0.18, 13.966], [1.493, 6.476, 14.0], [-2.255, 3.746, 14.026], [-0.961, 10.127, 13.951], [-4.719, 7.406, 13.916], [1.091, 3.512, 13.828], [4.842, 6.249, 13.839], [-1.422, 7.189, 13.791], [2.343, 9.914, 13.81], [-3.889, 10.832, 13.879], [-0.123, 13.55, 13.854], [-4.183, 10.591, 10.686], [-0.422, 13.315, 10.686], [0.832, 3.326, 10.686], [4.593, 6.05, 10.686], [-1.676, 6.959, 10.686], [2.085, 9.683, 10.686], [0.464, 0.336, 10.787], [4.225, 3.06, 10.787], [-2.043, 3.968, 10.787], [1.718, 6.692, 10.787], [-4.551, 7.6, 10.787], [-0.79, 10.325, 10.787], [-4.605, 7.561, 7.648], [-0.844, 10.285, 7.648], [0.409, 0.296, 7.648], [4.17, 3.021, 7.648], [-2.098, 3.929, 7.648], [1.663, 6.653, 7.648], [0.042, 13.651, 7.535], [-3.719, 10.927, 7.535], [5.057, 6.387, 7.535], [1.296, 3.662, 7.535], [2.549, 10.019, 7.535], [-1.212, 7.295, 7.535]]}}, {"contact_thickness": "8 planes", "contact_strains": [-0.0153, -0.0383], "area_A2": 122.95, "weight": 0.5, "values": {"electron_barrier_eV": 0.731, "hole_barrier_eV": 0.493, "work_function_of_slab_underside_eV": 3.823, "vacuum_level_change_on_adding_sheet_eV": 1.469, "rigid_work_of_separation_J_per_m2": 0.462, "spacing_between_outer_planes_A": 3.141}, "largest_force_eV_per_A": 0.033, "structure_from_learned_potential": {"cell_A": [[7.522, 5.448, 0.0], [-7.522, 10.897, 0.0], [0.0, 0.0, 33.654]], "symbols": ["Zr", "Zr", "Se", "Se", "Se", "Se", "Se", "Se", "Zr", "Zr", "Se", "Se", "Se", "Se", "Se", "Se", "Zr", "Zr", "Se", "Se", "Se", "Se", "Se", "Se", "Zr", "Zr", "Se", "Se", "Se", "Se", "Se", "Se", "Zr", "Zr", "Se", "Se", "Se", "Se", "Se", "Se", "Zr", "Zr", "Se", "Se", "Se", "Se", "Se", "Se", "Bi", "Bi", "Bi", "Bi", "Bi", "Bi", "Bi", "Bi", "Bi", "Bi", "Bi", "Bi", "Bi", "Bi", "Bi", "Bi", "Bi", "Bi", "Bi", "Bi", "Bi", "Bi", "Bi", "Bi", "Bi", "Bi", "Bi", "Bi", "Bi", "Bi", "Bi", "Bi", "Bi", "Bi", "Bi", "Bi", "Bi", "Bi", "Bi", "Bi", "Bi", "Bi", "Bi", "Bi", "Bi", "Bi", "Bi", "Bi"], "positions_A": [[1.704, 10.828, 25.015], [3.573, 13.565, 22.058], [1.718, 12.402, 20.36], [3.583, 11.995, 26.652], [1.696, 14.765, 20.413], [3.584, 15.097, 26.631], [1.698, 13.554, 24.014], [3.587, 16.285, 23.019], [1.705, 16.28, 25.015], [3.593, 19.007, 22.049], [1.715, 17.85, 20.372], [3.585, 17.446, 26.653], [1.703, 20.216, 20.433], [3.587, 20.543, 26.624], [1.707, 19.003, 24.012], [3.584, 21.734, 23.011], [5.466, 5.385, 25.01], [7.348, 8.115, 22.052], [5.482, 6.905, 20.418], [7.344, 6.55, 26.65], [5.45, 9.271, 20.351], [7.348, 9.645, 26.628], [5.464, 8.11, 24.008], [7.345, 10.834, 23.015], [5.465, 10.83, 25.017], [7.339, 13.556, 22.06], [5.46, 12.361, 20.434], [7.346, 11.994, 26.653], [5.454, 14.729, 20.393], [7.346, 15.094, 26.63], [5.463, 13.557, 24.02], [7.347, 16.283, 23.016], [5.466, 16.279, 25.017], [7.342, 19.007, 22.04], [5.468, 17.811, 20.392], [7.346, 17.443, 26.654], [5.459, 20.172, 20.371], [7.344, 20.545, 26.626], [5.471, 19.006, 24.01], [7.347, 21.734, 23.013], [9.227, 10.829, 25.014], [11.102, 13.557, 22.043], [9.227, 12.403, 20.34], [11.107, 11.995, 26.65], [9.202, 14.768, 20.442], [11.108, 15.094, 26.63], [9.23, 13.552, 24.013], [11.108, 16.281, 23.016], [3.98, 2.873, 16.707], [0.223, 0.14, 16.715], [1.485, 6.511, 16.728], [-2.285, 3.781, 16.726], [-1.043, 10.125, 16.719], [-4.802, 7.418, 16.714], [1.022, 3.531, 17.103], [4.791, 6.243, 17.124], [-1.486, 7.137, 17.087], [2.271, 9.886, 17.1], [-3.992, 10.797, 17.124], [-0.237, 13.511, 17.101], [-4.183, 10.591, 14.044], [-0.422, 13.315, 14.044], [0.832, 3.326, 14.044], [4.593, 6.05, 14.044], [-1.676, 6.959, 14.044], [2.085, 9.683, 14.044], [0.464, 0.336, 13.662], [4.225, 3.06, 13.662], [-2.043, 3.968, 13.662], [1.718, 6.692, 13.662], [-4.551, 7.6, 13.662], [-0.79, 10.325, 13.662], [-4.605, 7.561, 10.075], [-0.844, 10.285, 10.075], [0.409, 0.296, 10.075], [4.17, 3.021, 10.075], [-2.098, 3.929, 10.075], [1.663, 6.653, 10.075], [0.042, 13.651, 10.493], [-3.719, 10.927, 10.493], [5.057, 6.387, 10.493], [1.296, 3.662, 10.493], [2.549, 10.019, 10.493], [-1.212, 7.295, 10.493], [2.494, 9.979, 7.446], [-1.267, 7.255, 7.446], [-0.013, 13.611, 7.446], [-3.774, 10.887, 7.446], [5.002, 6.347, 7.446], [1.241, 3.623, 7.446], [-0.38, 10.621, 7.0], [-4.141, 7.897, 7.0], [4.634, 3.357, 7.0], [0.873, 0.632, 7.0], [2.127, 6.989, 7.0], [-1.634, 4.265, 7.0]]}, "structure_after_dft": {"cell_A": [[7.522, 5.448, 0.0], [-7.522, 10.897, 0.0], [0.0, 0.0, 33.654]], "symbols": ["Zr", "Zr", "Se", "Se", "Se", "Se", "Se", "Se", "Zr", "Zr", "Se", "Se", "Se", "Se", "Se", "Se", "Zr", "Zr", "Se", "Se", "Se", "Se", "Se", "Se", "Zr", "Zr", "Se", "Se", "Se", "Se", "Se", "Se", "Zr", "Zr", "Se", "Se", "Se", "Se", "Se", "Se", "Zr", "Zr", "Se", "Se", "Se", "Se", "Se", "Se", "Bi", "Bi", "Bi", "Bi", "Bi", "Bi", "Bi", "Bi", "Bi", "Bi", "Bi", "Bi", "Bi", "Bi", "Bi", "Bi", "Bi", "Bi", "Bi", "Bi", "Bi", "Bi", "Bi", "Bi", "Bi", "Bi", "Bi", "Bi", "Bi", "Bi", "Bi", "Bi", "Bi", "Bi", "Bi", "Bi", "Bi", "Bi", "Bi", "Bi", "Bi", "Bi", "Bi", "Bi", "Bi", "Bi", "Bi", "Bi"], "positions_A": [[1.701, 10.87, 24.93], [3.576, 13.606, 21.962], [1.704, 12.371, 20.348], [3.58, 12.047, 26.562], [1.696, 14.854, 20.367], [3.584, 15.145, 26.561], [1.697, 13.594, 23.949], [3.585, 16.319, 22.947], [1.705, 16.318, 24.928], [3.596, 19.035, 21.958], [1.698, 17.825, 20.353], [3.584, 17.494, 26.56], [1.721, 20.326, 20.44], [3.59, 20.592, 26.563], [1.714, 19.039, 23.959], [3.584, 21.767, 22.954], [5.468, 5.424, 24.929], [7.356, 8.153, 21.976], [5.476, 6.878, 20.442], [7.348, 6.599, 26.557], [5.47, 9.37, 20.324], [7.346, 9.697, 26.569], [5.466, 8.155, 23.96], [7.347, 10.869, 22.961], [5.463, 10.872, 24.939], [7.336, 13.584, 21.979], [5.45, 12.307, 20.448], [7.346, 12.046, 26.566], [5.476, 14.819, 20.359], [7.343, 15.146, 26.561], [5.456, 13.599, 23.964], [7.343, 16.318, 22.951], [5.463, 16.32, 24.93], [7.341, 19.042, 21.951], [5.462, 17.776, 20.365], [7.344, 17.496, 26.559], [5.465, 20.27, 20.34], [7.347, 20.594, 26.562], [5.47, 19.045, 23.951], [7.347, 21.767, 22.95], [9.229, 10.868, 24.939], [11.108, 13.596, 21.969], [9.227, 12.376, 20.325], [11.112, 12.045, 26.565], [9.212, 14.863, 20.451], [11.102, 15.145, 26.564], [9.228, 13.586, 23.961], [11.107, 16.32, 22.955], [3.978, 2.858, 16.651], [0.218, 0.13, 16.652], [1.477, 6.511, 16.663], [-2.286, 3.76, 16.668], [-1.049, 10.12, 16.66], [-4.808, 7.416, 16.65], [1.051, 3.542, 17.238], [4.808, 6.246, 17.254], [-1.458, 7.153, 17.223], [2.308, 9.896, 17.225], [-3.97, 10.8, 17.262], [-0.212, 13.513, 17.234], [-4.183, 10.591, 14.179], [-0.422, 13.315, 14.179], [0.832, 3.326, 14.179], [4.593, 6.05, 14.179], [-1.676, 6.959, 14.179], [2.085, 9.683, 14.179], [0.464, 0.336, 13.592], [4.225, 3.06, 13.592], [-2.043, 3.968, 13.592], [1.718, 6.692, 13.592], [-4.551, 7.6, 13.592], [-0.79, 10.325, 13.592], [-4.605, 7.561, 10.058], [-0.844, 10.285, 10.058], [0.409, 0.296, 10.058], [4.17, 3.021, 10.058], [-2.098, 3.929, 10.058], [1.663, 6.653, 10.058], [0.042, 13.651, 10.657], [-3.719, 10.927, 10.657], [5.057, 6.387, 10.657], [1.296, 3.662, 10.657], [2.549, 10.019, 10.657], [-1.212, 7.295, 10.657], [2.494, 9.979, 7.608], [-1.267, 7.255, 7.608], [-0.013, 13.611, 7.608], [-3.774, 10.887, 7.608], [5.002, 6.347, 7.608], [1.241, 3.623, 7.608], [-0.38, 10.621, 7.001], [-4.141, 7.897, 7.001], [4.634, 3.357, 7.001], [0.873, 0.632, 7.001], [2.127, 6.989, 7.001], [-1.634, 4.265, 7.001]]}}], "notes_on_the_results": {"notes": ["in the first cell, the slab no longer has its crystal's structure, since two of its planes that were built 0.21 Å apart have changed places, and lie 0.10 Å apart", "in the second cell, the slab no longer has its crystal's structure, since two of its planes that were built 0.21 Å apart have changed places, and lie 0.60 Å apart", "a bond in the sheet has changed by over 10%, so the barriers only say where the free sheet's edges would lie"]}, "run_times": ["starting structure from the learned potential PET-MAD, 2 runs (84 to 96 atoms): 72 to 85 s each on 16 vCPUs (AMD EPYC).", "r²SCAN+rVV10 relaxation in our DFT code (84 atoms): 1,888 s on 16 vCPUs (AMD EPYC).", "r²SCAN+rVV10 single point in our DFT code, 2 runs (84 to 96 atoms): 107 to 146 s each on 60 vCPUs (AMD EPYC).", "r²SCAN+rVV10 single points on the whole and its two parts in our DFT code (84 atoms): 285 s on 16 vCPUs (Intel Xeon).", "r²SCAN+rVV10 relaxation in our DFT code (96 atoms): 1,111 s on 60 vCPUs (AMD EPYC).", "r²SCAN+rVV10 single points on the whole and its two parts in our DFT code (96 atoms): 211 s on 60 vCPUs (AMD EPYC).", "single point in r²SCAN+rVV10, in our DFT code (36 atoms): 69 s on 8 vCPUs (AMD EPYC).", "single point in r²SCAN+rVV10, in our DFT code (48 atoms): 86 s on 16 vCPUs (Intel Xeon)."]}